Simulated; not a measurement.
{"formula": "Nb4VO12", "space_group": "P1", "property": "orbital make-up of the electronic states", "method": {"name": "r²SCAN+U (U = 1 eV on V), with Löwdin's projections of the states", "program": "our DFT code", "known_error": "In our tests on eleven compounds of Cr to Ni, VASP's U, which acts on other orbitals than our DFT code's, gave the d states 1 to 9 points more of the valence edge, in one made the lowest empty state another band's, and moved the d states' centre up by up to 0.4 eV and the anion's p down by up to 0.6 in the five where those were compared, while another choice of orbitals often changes a share by 10 to 60% of itself."}, "notes": ["Our DFT code projects the states on free atoms' orbitals, made orthogonal by Löwdin's method, and our own script averages over energy, so counts and shares are approximate.", "A shell's centre is the mean energy of the middle 80% of its filled states, over all its element's atoms, and its marks are the means around their 10% and 90% points. Its count includes its share of the bonds, so a formally empty shell has one too.", "What a shell has below the lowest energy that is counted, as in the 2s bands of N, O and F, is left out, so its count can be short.", "Energies are from the valence-band top, and states are counted down to −12 eV. A shell may have gaps between its marks, so its centre is a mean and needn't be a level. Weight in a distant band can pull a mark far out, and the centre too.", "The U lowers the filled states of the shell that it acts on and raises the empty ones, so these figures depend on its size.", "The shares of the highest filled and the lowest empty state are means over any states that are degenerate with them. Those within 0.3 eV can differ, since a flatter band nearby can outweigh that state.", "The rest of the states lies in shells that aren't named, such as most elements' outer s, or in no orbital, as between the atoms. Most metals' empty p shells aren't projected on, so their neighbours' counts and shares take in part of that weight.", "The remaining notes are on the crystal's structure and ground state.", "r²SCAN+U can choose the wrong magnetic order, or give one to a crystal that really has none.", "A U can give moments to a compound with one d electron that really has none, as it does the metal SrVO₃, and VO₂, whose ions really pair."], "caution": "The crystal's structure or ground state is in some doubt; see the notes after the results.", "structure": {"cell": {"a": 5.077, "b": 5.553, "c": 7.65, "alpha": 84.78, "beta": 89.57, "gamma": 89.77}, "sites": [["Nb", "1a", 0, 0, 0], ["Nb", "1a", 0.0281, 0.0197, 0.4678], ["Nb", "1a", 0.4912, 0.4861, -0.0023], ["Nb", "1a", 0.527, 0.4879, 0.4773], ["V", "1a", 0.5348, 0.8896, 0.6993], ["O", "1a", 0.1333, 0.0171, 0.2374], ["O", "1a", 0.199, 0.332, 0.9365], ["O", "1a", 0.2557, 0.7513, 0.5562], ["O", "1a", 0.3251, 0.8538, 0.9037], ["O", "1a", 0.3516, 0.195, 0.5736], ["O", "1a", 0.4026, 0.5247, 0.2507], ["O", "1a", 0.6138, 0.5598, 0.7466], ["O", "1a", 0.7076, 0.2201, 0.0409], ["O", "1a", 0.7238, 0.8267, 0.4611], ["O", "1a", 0.8135, 0.7272, 0.0452], ["O", "1a", 0.8427, 0.0223, 0.7367], ["O", "1a", 0.8497, 0.338, 0.4424]], "relaxed_in": "r²SCAN+U (U = 1 eV on V)", "starting_structure": "a calculated one from the Materials Project"}, "values": {"filled_shells": {"Nb 4d": {"electrons_per_atom": 2.5, "centre_eV": -4.64, "lower_mark_eV": -6.1, "upper_mark_eV": -2.5}, "V 3d": {"electrons_per_atom": 2.9, "centre_eV": -3.38, "lower_mark_eV": -5.9, "upper_mark_eV": -0.1}, "O 2p": {"electrons_per_atom": 4.8, "centre_eV": -3.4, "lower_mark_eV": -5.7, "upper_mark_eV": -1.6}}, "shares_within_0.3_eV_of_the_valence_band_top_percent": {"V 3d": 69, "O 2p": 24, "Nb 4d": 4, "the rest": 2}, "shares_within_0.3_eV_of_the_conduction_band_bottom_percent": {"V 3d": 63, "Nb 4d": 19, "O 2p": 16, "the rest": 2}, "shares_of_the_highest_filled_state_percent": {"V 3d": 69, "O 2p": 25, "Nb 4d": 4, "the rest": 2}, "shares_of_the_lowest_empty_state_percent": {"V 3d": 53, "Nb 4d": 34, "O 2p": 11, "the rest": 1}, "other_spins_edge_below_the_valence_band_top_eV": 1.1, "other_spins_edge_above_the_conduction_band_bottom_eV": 0.36, "top_and_bottom_have_opposite_spins": false}, "ground_state": {"method": "r²SCAN+U", "program": "our DFT code", "energy_above_hull_meV_per_atom": 49, "magnetic_order": "ferromagnetic", "kind_of_order_is_decided_in_this_method": false}, "notes_on_the_results": {"notes": ["The remaining notes are on the crystal's structure and ground state.", "The magnetic order is undecided, since the lowest states are too close to rank with confidence.", "The gap depends on the order: in r²SCAN+U and on the same k-points, another state, with opposed spins and no net moment, has a gap that is 0.07 eV wider.", "The electrons with a U may settle in several states, and this is the lowest that a search found in this cell."]}, "run_times": {"this_property": ["Our DFT code, r²SCAN+U single point with density of states (17 atoms, 100 k-points, 880-point k-mesh for the density of states, spin-polarised): 3.7 min on 16 vCPUs (AMD EPYC)."]}}